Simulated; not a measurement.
{"formula": "Ca5Si2As6", "space_group": "Pbam", "property": "band gap under pressure", "method": {"name": "r²SCAN, from cells of slightly less and more volume with the shape and atoms relaxed, at 0 K", "program": "dft", "known_error": "In our tests of r²SCAN on nine mostly stiff crystals without moments, the gap's dE/d ln V was on average 1.0 eV from the measured one and its dE/dP 7 meV per GPa, though a soft crystal's error per GPa can be many times that."}, "caution": "Some of these results are doubtful; see the notes after them.", "structure": {"cell": {"a": 11.643, "b": 13.395, "c": 3.961}, "sites": [["Ca", "2a", 0, 0, 0], ["Ca", "4g", 0.1218, 0.2362, 0], ["Ca", "4g", 0.126, 0.5666, 0], ["Si", "4h", 0.22, 0.8981, 0.5], ["As", "4g", 0.1377, 0.8117, 0], ["As", "4h", 0.0794, 0.3897, 0.5], ["As", "4h", 0.1749, 0.0711, 0.5]], "relaxed_in": "r²SCAN", "starting_structure": "a guess, made by putting other elements into another crystal's structure, and relaxing or resizing it with learned potentials"}, "values": {"gap_slope_with_pressure_meV_per_GPa": 5.5, "gap_slope_with_log_volume_eV": -0.29, "least_direct_gap_slope_with_log_volume_eV": -0.42, "hydrostatic_bulk_modulus_GPa": 52.3}, "ground_state": {"method": "r²SCAN", "program": "dft", "energy_above_hull_meV_per_atom": 26, "band_gap_eV": 0.46, "magnetic_order": "none"}, "notes_on_the_results": {"notes": ["With 2% less and more volume (steps of 0.02 in ln V), and the shape and atoms relaxed, the pressure changes by +1.10 and −1.00 GPa, which is a bulk modulus of 52.3 GPa. Each 1% of volume changes a by 0.34%, b by 0.36% and c by 0.30%.", "The r²SCAN gap changes by +5 meV when squeezed and by −7 meV when stretched, so dE/d ln V is −0.29 eV and dE/dP is 5.5 meV per GPa.", "The least direct gap changes by +7 meV when squeezed and by −10 meV when stretched, so its dE/d ln V is −0.42 eV and its dE/dP is 8.0 meV per GPa.", "A slope of under 1 eV in the volume is within the method's error, so even its sign is unsure.", "The remaining notes are on the crystal's structure and ground state.", "In r²SCAN, a gap as narrow as this crystal's is often half the real one, or less."]}, "run_times": {"this_property": ["r²SCAN relaxation in a fixed cell, 6 runs (26 atoms, 84 k-points): from 24 s (3 steps) to 83 s (5 steps) on 16 vCPUs, summing to 5.4 min.", "r²SCAN single point with band energies, 3 runs (26 atoms, 40 k-points): from 19 s (bands at 25 k-points) to 21 s (bands at 15 k-points) on 16 vCPUs (Intel Xeon), summing to 59 s.", "Together these used 1.7 vCPU-hours."]}}